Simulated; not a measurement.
{"formula": "La2TaIr4Si3", "space_group": "P-4m2", "property": "Bader charges", "method": {"name": "r²SCAN, with Bader's analysis of the density", "program": "our DFT code", "known_error": "In our tests on over 100 crystals, our DFT code's and VASP's mean charges of an element differed by 0.01 e in the median, and by about 0.3 e at most, in perchlorates, where our DFT code's match a calculation with all the electrons."}, "notes": ["Sites are numbered by element in the order of the structure's list, and are given only where an element's atoms differ by 0.05 e or more.", "A Bader charge is not an oxidation state: in a salt it's usually smaller, and in an alloy it also counts how the atoms share the space.", "Our own script averages the atoms' charges, and gives any maximum of the density on a bond between two like atoms of a non-metal or metalloid to those atoms.", "Electrons between the atoms, as in an electride, count as an atom's unless the density has a maximum there.", "The values leave out spin–orbit coupling."], "values": {"mean_charges_e": {"La": 1.58, "Ta": 1.3, "Ir": -1.59, "Si": 0.64}, "charges_of_unlike_sites_e": {"Ir1": -1.34, "Ir2": -1.37, "Ir3": -1.83, "Si1": 0.35, "Si2": 0.78}, "mean_basin_volumes_Å3": {"La": 19.6, "Ta": 14.4, "Ir": 22.9, "Si": 12.6}}, "structure": {"cell": {"a": 4.194, "c": 10.393}, "sites": [["La", "2g", 0, 0.5, 0.2564], ["Ta", "1a", 0, 0, 0], ["Ir", "1c", 0.5, 0.5, 0.5], ["Ir", "1d", 0, 0, 0.5], ["Ir", "2g", 0, 0.5, 0.8614], ["Si", "1b", 0.5, 0.5, 0], ["Si", "2g", 0, 0.5, 0.6222]], "relaxed_in": "r²SCAN", "starting_structure": "a calculated one from the Alexandria database"}, "ground_state": {"method": "r²SCAN", "program": "our DFT code", "energy_above_hull_meV_per_atom": 13, "magnetic_order": "none"}, "run_times": {"this_property": ["Our DFT code, r²SCAN single point with Bader charges (10 atoms, 486 k-points): 65 s on 4 vCPUs (AMD EPYC)."]}}